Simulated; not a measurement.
{"formula": "Co3Si4", "space_group": "Pnma", "property": "Bader charges", "method": {"name": "r²SCAN, with Bader's analysis of the density", "program": "our DFT code", "known_error": "In our tests on over 100 crystals, our DFT code's and VASP's mean charges of an element differed by 0.01 e in the median, and by about 0.3 e at most, in perchlorates, where our DFT code's match a calculation with all the electrons."}, "notes": ["Sites are numbered by element in the order of the structure's list, and are given only where an element's atoms differ by 0.05 e or more.", "A Bader charge is not an oxidation state: in a salt it's usually smaller, and in an alloy it also counts how the atoms share the space.", "Our own script averages the atoms' charges, and gives any maximum of the density on a bond between two like atoms of a non-metal or metalloid to those atoms.", "Electrons between the atoms, as in an electride, count as an atom's unless the density has a maximum there.", "The remaining notes are on the crystal's structure and ground state.", "r²SCAN puts the magnetic metals Cr, Fe and Co too low in energy beside many of their compounds, so one that has been made can seem unstable, most of all where that element is among its competing phases."], "values": {"mean_charges_e": {"Co": -0.67, "Si": 0.51}, "charges_of_unlike_sites_e": {"Co1": -0.52, "Co2": -0.78, "Co3": -0.73, "Si1": 0.79, "Si2": 0.51, "Si3": 0.38, "Si4": 0.34}, "mean_basin_volumes_Å3": {"Co": 12.4, "Si": 11.5}}, "structure": {"cell": {"a": 17.732, "b": 3.462, "c": 5.426}, "sites": [["Co", "4c", 0.0335, 0.25, 0.1838], ["Co", "4c", 0.1758, 0.25, 0.9982], ["Co", "4c", 0.3228, 0.25, 0.118], ["Si", "4c", 0.1454, 0.25, 0.3879], ["Si", "4c", 0.2672, 0.25, 0.7119], ["Si", "4c", 0.4092, 0.25, 0.4355], ["Si", "4c", 0.4495, 0.25, 0.9814]], "relaxed_in": "r²SCAN", "starting_structure": "a guess, made by putting other elements into another crystal's structure, and relaxing or resizing it with learned potentials"}, "ground_state": {"method": "r²SCAN", "program": "our DFT code", "energy_above_hull_meV_per_atom": 76, "magnetic_order": "none"}, "run_times": {"this_property": ["Our DFT code, r²SCAN single point with Bader charges (28 atoms, 264 k-points): 63 s on 16 vCPUs (Intel Xeon)."]}}